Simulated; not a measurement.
{"material": "amorphous SiO₂/largely crystalline HfO₂ with an oxide layer of 50% Be and 50% P, at 3.6×10¹⁴ cations/cm²", "family": "thinner and thicker dipole layers between amorphous silica and largely crystalline hafnia", "design": {"dopant": "P", "codopant": "Be", "share": 50, "cations": 4}, "added_cations_1e14_per_cm2": {"Be": 1.81, "P": 1.81}, "method": "Learned potentials made this structure. NEP89 quenched the two films, and PET-MAD relaxed them, and then, with every mass set to 25 u, melted the middle of the stack at 5000 K, held it at 3200 K for 4.5 ps, cooled it to 1400 K in 9 ps and then to 100 K, and relaxed it. r²SCAN at 500 eV (PAW, Γ point, dipole correction) then relaxed it for up to 12 steps, towards 0.12 eV/Å. Atoms tagged 0 stayed where the potentials put them, and those tagged 2 moved as one body. The undoped stacks' and crystalline oxides' values were calculated beforehand in the DFT code, with the same PAW files. A threshold shift is the vacuum step of a blank, which is the same stack with a layer of HfO₂, less this stack's. In trials with P alone, at eight cations a cell, no chain of bonds joined the silica to the hafnia in 3 of 16 cells. The shift of such a cell is that of two separate faces with the oxide between them, and not of a bonded gate stack. The blank's layer has as many cations as this one. What HSE06 adds to the blank is taken from a blank with eight. No cell was tested for whether bonds still join the silica to the hafnia.", "check_against_measurements": "At this dose the method failed its check. With La, Al and Y, mean shifts from the blank were 0.165 V off, where predicting no shift gives 0.166, though the three came out in the measured order. From the stack with no layer, which wasn't the check's zero, they were 0.05 V off. The measured values were interpolated or scaled from other doses, and the other elements and quantities are unchecked at this one. No measured shift was compared for Be. No measured shift was compared for P.", "limits": "There is no silicon channel, gate metal or fixed charge, and the layer was put at the interface by hand. The potentials have no explicit long-range electrostatics. PET-MAD's energies favour large dipoles more than r²SCAN's do, so it probably exaggerates differences between layers. The slab's free faces can set its gap. The melt's height is fixed by an assumed volume for each oxide, which the added thickness mostly repeats.", "note": "This is one small glass. Its step scatters from glass to glass by 0.6 to 1.2 V, depending on the layer, so only the mean of many is a prediction. A state's shares are as the DFT code divides it among the atoms, and another division would give other shares.", "zero_of_the_shifts": "The blank only adds HfO₂ to HfO₂, which should shift nothing, yet its vacuum step lies 0.21 ± 0.05 V from that of the stack with no layer, for an unknown cause. So the zero of these shifts is unsure by about that much, and those from the blank were mostly more negative than the measured ones. This layer's mean shift is negative from the blank and positive from the stack with no layer, so the calculation doesn't show which way it moves a threshold.", "threshold_shift_of_all_cells_V": {"mean": -0.17, "standard_error": 0.089, "cells": 127, "mean_from_the_stack_with_no_layer": 0.041}, "r2SCAN": {"vacuum_step_hafnia_less_silica_eV": -2.549, "slab_gap_eV": 3.409, "highest_filled_state_shares": {"O": 0.94, "Si": 0.01, "Hf": 0.01, "Be": 0.0, "P": 0.05}, "lowest_empty_state_shares": {"O": 0.4, "Si": 0.0, "Hf": 0.6, "Be": 0.0, "P": 0.0}, "threshold_shift_V": 1.788, "largest_force_left_eV_per_angstrom": 0.329, "dopants": {"Be": {"effective_coordination_number": 2.91, "oxygen_bond_angstrom": 1.564, "share_of_its_oxygens_on_Si": 0.0, "share_of_its_oxygens_on_Hf": 0.83}, "P": {"effective_coordination_number": 3.87, "oxygen_bond_angstrom": 1.544, "share_of_its_oxygens_on_Si": 0.25, "share_of_its_oxygens_on_Hf": 0.5}}, "Si_O_Si_bridges": 44, "oxygens_on_one_Si": 8, "O_O_bonds": 0}, "structure_from_the_learned_potentials": {"cell_angstrom": [10.5, 10.5, 28.0], "elements": "O Si O O O Si Si Si Si O O Si O O Si O O Si O O O Si O O O O O Si Si Si O O O O O Si O Si O Si O O O Si Si O O O Si Si O O Si O Si O O O O O O Si O O Si O O O O O O Si Hf O O Hf O Hf O Hf O O Hf O Hf O O O O O Hf Hf Hf O O Hf O O O Hf O Hf O Hf O O O O Hf Hf Hf Hf O Hf O O O Hf O O O O O Hf O Hf O O O O Hf O O O O Hf O O O O O Hf O O O Be P O O O O O O P Be", "tags": "00010110100001111010110111100011010001011100000110011110100001100101011122221121112222111111222122112222111122111222211221212211111221112122221111111111111", "positions_angstrom": [[9.705, 2.914, 5.395], [5.353, 4.503, 6.806], [2.316, 9.972, 5.92], [7.052, 3.245, 10.595], [0.91, 6.389, 7.736], [9.362, 6.18, 11.998], [3.29, 0.759, 14.343], [0.956, 6.766, 6.137], [1.697, 7.144, 11.651], [6.154, 0.969, 8.002], [7.594, 1.298, 5.834], [10.492, 2.656, 8.546], [0.578, 3.699, 7.45], [5.114, 9.752, 9.937], [5.936, 2.06, 11.185], [1.486, 7.34, 10.052], [2.093, 10.217, 10.408], [9.18, 1.547, 6.172], [3.255, 0.168, 12.83], [6.654, 5.392, 6.427], [3.126, 6.383, 11.826], [1.961, 10.112, 12.028], [1.204, 1.643, 8.924], [9.015, 1.964, 11.892], [7.508, 8.808, 10.04], [5.51, 2.488, 12.655], [8.533, 6.968, 13.147], [7.882, 5.614, 7.432], [3.874, 9.891, 6.457], [2.011, 6.292, 8.922], [8.81, 9.938, 12.689], [6.567, 6.256, 10.166], [5.508, 2.968, 6.289], [0.462, 6.279, 12.255], [10.183, 0.298, 5.822], [0.75, 9.684, 6.386], [4.953, 0.424, 5.754], [7.773, 7.254, 9.7], [9.308, 1.839, 7.771], [3.396, 4.923, 11.138], [10.008, 0.068, 10.274], [4.926, 4.539, 10.834], [0.666, 5.363, 5.314], [6.073, 1.426, 6.436], [3.725, 6.947, 6.619], [9.153, 5.271, 6.588], [5.13, 4.514, 8.427], [2.425, 4.94, 9.782], [8.754, 3.305, 11.048], [10.303, 4.247, 6.129], [4.221, 5.457, 6.162], [9.828, 3.335, 9.847], [0.892, 0.097, 9.374], [6.801, 0.673, 11.183], [6.206, 4.716, 9.674], [3.804, 10.355, 8.021], [8.842, 4.641, 11.918], [2.442, 7.147, 5.683], [4.506, 8.368, 6.382], [0.769, 9.697, 8.019], [0.193, 8.203, 5.92], [6.393, 9.616, 10.883], [6.171, 8.815, 12.268], [7.91, 7.113, 8.083], [4.909, 0.551, 8.971], [1.74, 8.561, 12.407], [7.689, 4.542, 8.654], [4.784, 1.817, 10.024], [3.37, 6.848, 8.215], [4.752, 0.938, 14.998], [9.101, 6.843, 10.53], [9.709, 0.497, 11.843], [0.934, 6.513, 22.248], [0.926, 2.511, 20.68], [0.934, 5.036, 20.864], [4.432, 1.259, 22.26], [1.002, 3.685, 16.925], [9.966, 10.366, 17.413], [2.684, 5.363, 22.68], [0.679, 2.646, 18.527], [2.951, 2.402, 14.226], [1.263, 0.852, 17.802], [6.181, 3.922, 21.154], [6.184, 0.111, 22.686], [0.93, 1.256, 22.26], [7.93, 10.29, 20.866], [6.268, 3.888, 19.08], [2.232, 6.225, 17.956], [4.482, 8.723, 16.817], [0.691, 0.499, 12.519], [5.238, 2.901, 14.582], [2.726, 4.573, 16.868], [7.932, 6.512, 22.251], [4.429, 7.76, 20.672], [0.932, 10.291, 20.858], [7.908, 8.113, 18.614], [2.681, 2.553, 22.634], [7.927, 2.513, 20.674], [0.664, 3.452, 13.549], [7.613, 8.672, 13.535], [6.184, 7.802, 22.628], [7.931, 1.261, 22.258], [4.433, 10.287, 20.871], [2.682, 3.921, 21.158], [9.313, 6.576, 18.282], [3.986, 0.74, 18.106], [2.752, 3.484, 18.894], [5.442, 4.972, 14.718], [6.182, 9.174, 21.156], [9.681, 9.177, 21.144], [4.759, 2.457, 18.462], [2.756, 10.004, 17.25], [6.63, 9.597, 15.079], [4.433, 6.507, 22.255], [2.676, 7.805, 22.625], [9.674, 2.557, 22.636], [7.928, 7.762, 20.665], [0.8, 7.46, 18.529], [2.766, 8.679, 18.947], [9.683, 5.368, 22.678], [4.431, 5.036, 20.865], [6.918, 2.444, 15.34], [9.682, 7.808, 22.615], [4.637, 7.583, 18.497], [4.429, 2.509, 20.675], [2.681, 9.173, 21.15], [4.328, 3.271, 16.681], [0.864, 8.803, 17.08], [9.76, 9.002, 19.103], [8.065, 9.469, 17.238], [7.197, 0.732, 16.239], [9.683, 0.113, 22.676], [6.182, 5.361, 22.678], [9.533, 3.915, 19.042], [6.753, 1.491, 18.167], [7.851, 4.989, 18.412], [2.677, 0.111, 22.679], [6.566, 6.562, 18.649], [7.932, 5.04, 20.863], [0.934, 7.762, 20.662], [6.179, 2.554, 22.629], [9.68, 3.924, 21.159], [9.425, 1.342, 18.716], [9.112, 0.826, 15.934], [2.37, 10.426, 15.337], [5.654, 8.617, 15.787], [5.883, 5.789, 15.906], [6.283, 7.218, 15.452], [2.861, 3.909, 12.33], [2.575, 4.702, 14.782], [6.043, 8.945, 19.071], [4.701, 5.975, 16.929], [7.126, 5.113, 16.54], [2.091, 3.686, 13.7], [7.983, 1.73, 19.151]]}, "structure_after_r2SCAN": {"cell_angstrom": [10.5, 10.5, 28.0], "elements": "O Si O O O Si Si Si Si O O Si O O Si O O Si O O O Si O O O O O Si Si Si O O O O O Si O Si O Si O O O Si Si O O O Si Si O O Si O Si O O O O O O Si O O Si O O O O O O Si Hf O O Hf O Hf O Hf O O Hf O Hf O O O O O Hf Hf Hf O O Hf O O O Hf O Hf O Hf O O O O Hf Hf Hf Hf O Hf O O O Hf O O O O O Hf O Hf O O O O Hf O O O O Hf O O O O O Hf O O O Be P O O O O O O P Be", "tags": "00010110100001111010110111100011010001011100000110011110100001100101011122221121112222111111222122112222111122111222211221212211111221112122221111111111111", "positions_angstrom": [[9.705, 2.914, 5.395], [5.353, 4.503, 6.806], [2.316, 9.972, 5.92], [7.099, 3.23, 10.592], [0.91, 6.389, 7.736], [9.5, 6.109, 11.917], [3.292, 0.748, 14.248], [0.956, 6.766, 6.137], [1.783, 7.142, 11.621], [6.154, 0.969, 8.002], [7.594, 1.298, 5.834], [10.492, 2.656, 8.546], [0.578, 3.699, 7.45], [5.178, 9.733, 9.908], [6.003, 2.017, 11.113], [1.531, 7.367, 10.039], [2.145, 10.194, 10.355], [9.18, 1.547, 6.172], [3.328, 0.141, 12.748], [6.654, 5.392, 6.427], [3.223, 6.404, 11.794], [2.023, 10.098, 11.967], [1.204, 1.643, 8.924], [9.085, 1.965, 11.907], [7.612, 8.763, 10.082], [5.552, 2.352, 12.594], [8.728, 6.936, 13.058], [7.882, 5.614, 7.432], [3.874, 9.891, 6.457], [2.011, 6.292, 8.922], [8.95, 9.938, 12.667], [6.618, 6.243, 10.19], [5.508, 2.968, 6.289], [0.592, 6.2, 12.186], [10.183, 0.298, 5.822], [0.75, 9.684, 6.386], [4.953, 0.424, 5.754], [7.837, 7.212, 9.698], [9.308, 1.839, 7.771], [3.45, 4.932, 11.108], [10.053, 0.064, 10.264], [4.975, 4.52, 10.824], [0.666, 5.363, 5.314], [6.073, 1.426, 6.436], [3.725, 6.947, 6.619], [9.153, 5.271, 6.588], [5.13, 4.514, 8.427], [2.437, 4.947, 9.786], [8.785, 3.283, 11.043], [10.303, 4.247, 6.129], [4.221, 5.457, 6.162], [9.848, 3.348, 9.843], [0.924, 0.094, 9.354], [6.902, 0.658, 11.077], [6.23, 4.718, 9.661], [3.804, 10.355, 8.021], [8.923, 4.596, 11.934], [2.442, 7.147, 5.683], [4.506, 8.368, 6.382], [0.769, 9.697, 8.019], [0.193, 8.203, 5.92], [6.464, 9.6, 10.845], [6.256, 8.844, 12.263], [7.91, 7.113, 8.083], [4.909, 0.551, 8.971], [1.764, 8.558, 12.389], [7.689, 4.542, 8.654], [4.796, 1.805, 10.021], [3.37, 6.848, 8.215], [4.726, 0.732, 15.016], [9.196, 6.739, 10.446], [9.808, 0.517, 11.822], [1.703, 6.45, 21.978], [1.694, 2.448, 20.41], [1.703, 4.974, 20.594], [5.201, 1.196, 21.991], [1.704, 3.796, 16.85], [10.866, 10.304, 17.024], [3.452, 5.3, 22.411], [1.4, 2.56, 18.312], [3.126, 2.397, 14.168], [2.093, 0.79, 17.703], [6.95, 3.86, 20.884], [6.953, 0.048, 22.417], [1.699, 1.193, 21.99], [8.699, 10.227, 20.596], [7.037, 3.846, 18.801], [3.234, 6.286, 17.945], [5.037, 8.544, 16.581], [0.8, 0.548, 12.471], [5.544, 2.667, 14.532], [3.472, 4.587, 16.797], [8.701, 6.449, 21.981], [5.197, 7.697, 20.403], [1.701, 10.228, 20.589], [8.663, 8.087, 18.33], [3.45, 2.49, 22.365], [8.696, 2.45, 20.405], [0.934, 3.748, 13.903], [7.789, 8.6, 13.409], [6.953, 7.74, 22.358], [8.7, 1.198, 21.989], [5.202, 10.225, 20.602], [3.451, 3.858, 20.889], [10.082, 6.514, 18.035], [4.85, 0.661, 17.865], [3.543, 3.45, 18.699], [6.069, 4.736, 14.505], [6.95, 9.111, 20.886], [10.45, 9.114, 20.875], [5.535, 2.386, 18.267], [3.567, 10.018, 16.938], [7.075, 9.587, 15.046], [5.201, 6.444, 21.986], [3.444, 7.742, 22.356], [10.443, 2.494, 22.367], [8.696, 7.699, 20.396], [1.548, 7.418, 18.299], [3.518, 8.763, 18.716], [10.452, 5.305, 22.408], [5.2, 4.973, 20.595], [7.251, 2.068, 15.045], [10.451, 7.745, 22.346], [5.266, 7.452, 18.254], [5.197, 2.446, 20.406], [3.449, 9.111, 20.881], [4.955, 3.194, 16.525], [1.686, 8.656, 16.838], [10.557, 8.96, 18.818], [8.984, 9.323, 16.841], [8.017, 0.619, 16.102], [10.452, 0.05, 22.406], [6.951, 5.298, 22.409], [10.233, 3.817, 18.794], [7.568, 1.451, 17.949], [8.603, 4.96, 18.083], [3.446, 0.048, 22.41], [7.34, 6.513, 18.339], [8.7, 4.977, 20.593], [1.703, 7.699, 20.392], [6.948, 2.491, 22.36], [10.449, 3.862, 20.89], [10.213, 1.229, 18.423], [9.893, 0.912, 15.725], [2.324, 10.472, 15.264], [6.183, 8.494, 15.603], [6.548, 5.655, 15.596], [6.787, 7.12, 15.084], [2.908, 3.91, 12.283], [3.203, 4.712, 14.724], [6.808, 8.876, 18.779], [5.439, 5.843, 16.699], [7.86, 5.091, 16.201], [2.381, 3.776, 13.763], [8.811, 1.694, 18.897]]}, "run_times": ["melt and quench of 2 cells with the learned potential PET-MAD, 64 runs (155 atoms): 3,953 to 5,178 s each on 4 vCPUs (AMD EPYC).", "r²SCAN relaxation, 128 runs (155 atoms): 99 to 904 s each on 16 vCPUs (AMD EPYC, Intel Xeon).", "HSE06 single point, 3 runs (155 atoms): 358 to 512 s each on 16 vCPUs (AMD EPYC)."]}